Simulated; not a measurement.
{"formula": "FeNbO4", "space_group": "P2/c", "property": "band gap and magnetic moments under pressure", "method": {"name": "r²SCAN+U (U = 2.5 eV on Fe), from cells of slightly less and more volume with the shape and atoms relaxed, at 0 K", "program": "dft", "known_error": "In our tests of r²SCAN on nine mostly stiff crystals without moments, the gap's dE/d ln V was on average 1.0 eV from the measured one and its dE/dP 7 meV per GPa, though a soft crystal's error per GPa can be many times that, and those tests say nothing of a magnet's slopes."}, "notes": ["The remaining notes are on the crystal's structure and ground state.", "In our tests on oxides, the gap in r²SCAN with a U missed measured ones by 0.5 eV on average, and was about as often too wide as too narrow.", "r²SCAN+U can choose the wrong magnetic order, or give one to a crystal that really has none."], "caution": "Some of these results are doubtful; see the notes after them.", "values": {"gap_slope_with_pressure_meV_per_GPa": null, "gap_slope_with_log_volume_eV": null, "least_direct_gap_slope_with_log_volume_eV": -0.57, "log_moment_slope_with_log_volume": 0.06, "hydrostatic_bulk_modulus_GPa": 200}, "structure": {"cell": {"a": 4.667, "b": 5.631, "c": 4.994, "beta": 90.55}, "sites": [["Fe", "2e", 0, 0.1695, 0.25], ["Nb", "2f", 0.5, 0.684, 0.25], ["O", "4g", 0.2315, 0.1153, 0.917], ["O", "4g", 0.275, 0.3873, 0.4237]], "relaxed_in": "r²SCAN+U (U = 2.5 eV on Fe)", "starting_structure": "a measured one from the Crystallography Open Database"}, "ground_state": {"method": "r²SCAN+U", "program": "dft", "energy_above_hull_meV_per_atom": 0, "band_gap_eV": 2.59, "magnetic_order": "antiferromagnetic"}, "notes_on_the_results": {"notes": ["With 2% less and more volume (steps of 0.02 in ln V), and the shape and atoms relaxed, in the same magnetic order, the pressure changes by +4.15 and −3.85 GPa, which is a bulk modulus of 200 GPa. Each 1% of volume changes a by 0.27%, b by 0.41% and c by 0.31%, and the angles too.", "The r²SCAN+U gap changes by +8 meV when squeezed and by −17 meV when stretched. Those make no single slope. The squeezed side alone gives a dE/d ln V of −0.42 eV and the stretched side −0.86, and neither counts as a result.", "The least direct gap changes by +8 meV when squeezed and by −15 meV when stretched, so its dE/d ln V is −0.57 eV and its dE/dP is 2.8 meV per GPa. The two sides differ, so that slope is rough.", "The integral of the spin density's size, which is 0.81 μB per atom, changes by −0.12% when squeezed and by +0.11% when stretched, so d ln m/d ln V is 0.06.", "A slope of under 1 eV in the volume is within the method's error, so even its sign is unsure."]}, "run_times": {"this_property": ["r²SCAN+U relaxation in a fixed cell, 7 runs (24 atoms, 150 k-points, spin-polarised): from 30 s (2 steps) to 85 s (4 steps) on 16 vCPUs (AMD EPYC), summing to 6.6 min.", "r²SCAN+U single point with band energies, 3 runs (24 atoms, 150 k-points, bands at 46 k-points, spin-polarised): 22 to 27 s each on 16 vCPUs (AMD EPYC), summing to 76 s.", "Together these used 2.1 vCPU-hours."]}}